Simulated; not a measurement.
{"formula": "K4SnS4", "space_group": "P4_2/nmc", "property": "orbital make-up of the electronic states", "method": {"name": "r²SCAN+rVV10, with Löwdin's projections of the states", "program": "our DFT code", "known_error": "In our tests on 61 crystals, our DFT code and VASP agreed within 0.05 eV on a centre and 1 point on a share nine times in ten, but another choice of orbitals often changes a share by 10 to 60% of itself, and typically moves a centre by 0.1 eV, or by 0.3 for an early metal's d and 0.7 for a metal's p."}, "notes": ["Our DFT code projects the states on free atoms' orbitals, made orthogonal by Löwdin's method, and our own script averages over energy, so counts and shares are approximate.", "A shell's centre is the mean energy of the middle 80% of its filled states, over all its element's atoms, and its marks are the means around their 10% and 90% points. Its count includes its share of the bonds, so a formally empty shell has one too.", "Energies are from the valence-band top, and states are counted down to −17 eV. A shell may have gaps between its marks, so its centre is a mean and needn't be a level. Weight in a distant band can pull a mark far out, and the centre too.", "The shares of the highest filled and the lowest empty state are means over any states that are degenerate with them. Those within 0.3 eV can differ, since a flatter band nearby can outweigh that state.", "These states are calculated without spin–orbit coupling, which would split Sn 5p.", "The remaining notes are on the crystal's structure and ground state.", "The gap in r²SCAN+rVV10 is typically 20 to 30% too narrow, by our tests."], "caution": "Some of these results are doubtful; see the notes after them.", "values": {"filled_shells": {"K 3p": {"electrons_per_atom": 6.0, "centre_eV": -12.76, "lower_mark_eV": -12.9, "upper_mark_eV": -12.6}, "Sn 5s": {"electrons_per_atom": 1.1, "centre_eV": -7.6, "lower_mark_eV": -12.3, "upper_mark_eV": -5.5}, "Sn 5p": {"electrons_per_atom": 2.1, "centre_eV": null, "lower_mark_eV": null, "upper_mark_eV": -2.3}, "S 3p": {"electrons_per_atom": 5.1, "centre_eV": -0.92, "lower_mark_eV": -3.0, "upper_mark_eV": -0.1}}, "shares_within_0.3_eV_of_the_valence_band_top_percent": {"S 3p": 97, "the rest": 3}, "shares_within_0.3_eV_of_the_conduction_band_bottom_percent": {"S 3p": 32, "Sn 5s": 19, "the rest": 49}, "shares_of_the_highest_filled_state_percent": {"S 3p": 98, "the rest": 2}, "shares_of_the_lowest_empty_state_percent": {"S 3p": 24, "Sn 5s": 14, "the rest": 62}}, "structure": {"origin_choice": 2, "cell": {"a": 8.814, "c": 7.036}, "sites": [["K", "8g", 0.25, 0.0234, 0.605], ["Sn", "2a", 0.75, 0.25, 0.75], ["S", "8g", 0.25, 0.5289, 0.0519]], "relaxed_in": "r²SCAN+rVV10", "starting_structure": "a calculated one from the Alexandria database"}, "ground_state": {"method": "r²SCAN+rVV10", "program": "our DFT code", "energy_above_hull_meV_per_atom": 11, "magnetic_order": "none"}, "notes_on_the_results": {"notes": ["Part of Sn 5p lies far down, among the s bands, which pull its lower mark down to −11.1 eV, and can pull its centre too, which comes out at −4.87 eV, so neither is given as a value.", "The highest energy at which K 3p holds most of the states is −12.61 eV, and the next band begins 0.55 eV above that.", "The rest of the states lies in shells that aren't named, such as most elements' outer s, or in no orbital, as between the atoms. At the conduction-band bottom it is so large that the named shells are a poor description. Most metals' empty p shells aren't projected on, so their neighbours' counts and shares take in part of that weight.", "The remaining notes are on the crystal's structure and ground state.", "The crystal lies 11 meV per atom above another structure of this formula, one built by analogy with a form of Rb₄SnS₄, in space group P-43n."]}, "run_times": {"this_property": ["Our DFT code, r²SCAN+rVV10 single point with density of states (18 atoms, 36 k-points, 392-point k-mesh for the density of states): 33 s on 16 vCPUs (Intel Xeon)."]}}